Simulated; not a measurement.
{"formula": "CsGdHgSe3", "space_group": "Cmcm", "property": "relaxed structure and ground state", "method": {"name": "r²SCAN+D3", "program": "dft", "in_general": "The crystal is relaxed with density functional theory in a plane-wave PAW code, using r²SCAN+D3, with spin. That is r²SCAN, a meta-GGA functional, with the D3(BJ) correction for dispersion forces. DFT starts from a learned potential's guess (PET-MAD or PET-OMat) where that lies near the starting structure, and from the starting structure too where the guess goes far. A few collinear magnetic orders are tried wherever a moment survives, and the relaxation keeps the starting symmetry unless such an order lowers it. All this is at 0 K, for perfectly ordered crystals, without zero-point energy, spin–orbit coupling or a Hubbard U. D3 adds an attraction between pairs of atoms, whose strength goes by their elements and their numbers of neighbours. It is used with Becke–Johnson damping and without its three-body term. D4 has one, but its pair terms differ too, since they depend on charges and have other fitted numbers. In the binding between layers, chains or molecules, that difference outweighed the triples in about half of 38 crystals that we compared. For some elements the pairs' strength can change abruptly with the number of neighbours, which put steps of up to 75 meV per atom in the energies of their measured crystals as we scaled the cells. Such steps turned up with Cr, Mn, Fe, Co, Ni, Ge, Mo, Tc, Ru, Pd, In, Sn, W, Re, Tl and Pb, though seldom with some of them."}, "structure": {"cell": {"a": 4.274, "b": 15.858, "c": 11.105}, "sites": [["Cs", "4c", 0, 0.2567, 0.25], ["Gd", "4a", 0, 0, 0], ["Hg", "4c", 0, 0.548, 0.25], ["Se", "4c", 0, 0.9397, 0.25], ["Se", "8f", 0, 0.3772, 0.5422]], "relaxed_in": "r²SCAN+D3", "starting_structure": "a measured one from the Crystallography Open Database", "before_relaxation": {"space_group": "Cmcm", "cell": {"a": 4.276, "b": 15.877, "c": 11.114}, "sites": [["Cs", "4c", 0, 0.2566, 0.25], ["Gd", "4a", 0, 0, 0], ["Hg", "4c", 0, 0.546, 0.25], ["Se", "4c", 0, 0.9392, 0.25], ["Se", "8f", 0, 0.3772, 0.544]]}}, "values": {"volume_Å3_per_atom": 31.36, "density_g_per_cm3": 6.42, "formation_energy_eV_per_atom": -1.45, "band_gap_eV": 1.89, "least_direct_gap_eV": 1.89, "magnetic_order": "antiferromagnetic", "net_spin_moment_μB_per_formula_unit": 0.0, "largest_atomic_spin_moment_μB": 6.98}, "measured": ["Measured at 153 K: a = 4.276 Å, b = 15.877 Å and c = 11.114 Å (Mitchell et al., Inorganic Chemistry, 2003; COD 4313801). The relaxed volume is 0.2% smaller. In the measured cell, the relaxed fractional coordinates put every atom within 0.04 Å of its measured place."], "notes_on_the_results": {"notes": ["Relaxed CsGdHgSe₃: space group Cmcm, 12 atoms in the primitive cell, 31.36 Å³ per atom, 6.42 g/cm³", "Neighbours: Cs has 8 Se (2 at 3.60, 2 at 3.77 and 4 at 3.79 Å). Gd has 6 Se (4 at 2.93 and 2 at 2.94 Å) [GdSe₆ octahedron, angles 86 to 94°]. Hg has 4 Se (2 at 2.59 and 2 at 2.74 Å) [HgSe₄ tetrahedron, angles 102 to 126°]. Se1 has 2 Hg at 2.74 Å, 2 Gd at 2.94 Å and 2 Cs at 3.60 Å. Se2 has 1 Hg at 2.59 Å, 2 Gd at 2.93 Å and 3 Cs (1 at 3.77 and 2 at 3.79 Å). The shortest Gd–Hg distance is 3.59 Å and Cs–Hg 3.94 Å.", "Formation energy: −1.450 eV per atom, from bcc Cs (space group Im-3m), ferromagnetic hcp Gd (space group P6_3/mmc), solid Hg (space group R-3m) and trigonal Se (space group P3_121).", "Magnetism: antiferromagnetic, with no net moment. Spins are opposed in all of the Gd–Gd pairs at 4.27 Å and in all at 5.55 Å. The spins form alternating (112) layers, 3.3 Å apart. The pairs that Se bridges at over 140° are Gd–Se–Gd at 5.55 Å (142°), all opposed. The moments within atomic spheres, whose radii are about 0.4 of each atom's shortest bond and so grow with it, are Gd ±6.98 μB.", "This is the lowest state found from nine collinear starts. On the structure relaxed from parallel spins, rougher runs with fewer k-points give the states these energies in meV per Gd, by the share of Gd–Gd pairs that are opposed: this order (all at 4.27 Å, all at 5.55 Å and half at 8.21 Å), −2.0; all at 4.27 Å, half at 5.55 Å and half at 8.21 Å, −1.7; all at 4.27 Å, none at 5.55 Å and half at 8.21 Å, −1.3; none at 4.27 Å, all at 5.55 Å and none at 8.21 Å, −0.9; parallel, 0. With the full k-points, and relaxed only where that promised a gain, this state lies 1.7 meV per Gd below parallel spins. Relaxing this order promised next to no gain, so its structure is the one to which the parallel start relaxed. The list leaves out further states, from −0.9 up.", "Band gap (r²SCAN+D3): 1.89 eV, direct. That is in the zone of the magnetic cell, which is twice as large as the crystal's primitive cell and folds its bands."]}, "run_times": {"this_calculation": ["r²SCAN+D3 single point, 13 runs (spin-polarised): from 20 s (12 atoms, 20 k-points, light settings) to 59 s (24 atoms, 12 k-points, light settings) on 4 vCPUs (Intel Xeon), summing to 8.1 min.", "r²SCAN+D3 single point, 3 runs (spin-polarised): from 9 s (12 atoms, 120 k-points) to 23 s (24 atoms, 72 k-points) on 16 vCPUs (AMD EPYC), summing to 45 s.", "r²SCAN+D3 relaxation (12 atoms, 24 k-points, spin-polarised, 7 steps): 65 s on 16 vCPUs (Intel Xeon).", "r²SCAN+D3 single point with band energies, 2 runs (24 atoms, 72 k-points, spin-polarised): 20 s (bands at 5 k-points) and 55 s (bands at 50 k-points) on 16 vCPUs (AMD EPYC).", "s-dftd3, D3 dispersion energies at several volumes (12 atoms): 1 s on 4 vCPUs (AMD EPYC).", "Together these used 82 vCPU-minutes."]}}